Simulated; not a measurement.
{"formula": "Pb2MgTeO6", "space_group": "Fm-3m", "property": "shifts of the vibrations at Γ with pressure", "method": {"name": "harmonic modes at Γ, from force constants by perturbation theory in r²SCAN, in cells with 2% less and more volume, with the shape and atoms relaxed", "program": "The DFT code, with our own scripts for the modes and their slopes", "known_error": "In our tests on 14 insulators without moments, half of 62 measured slopes, all under 10 cm⁻¹ per GPa, were met within 0.4, and nine in ten within 1.1."}, "notes": ["A Grüneisen parameter is −d ln ν/d ln V, and a slope is that times the frequency over the bulk modulus, both at zero pressure and 0 K.", "A line whose frequency is imaginary or zero is given no shift.", "Under 50 cm⁻¹ neither a Grüneisen parameter nor a slope counts as a value, since a small error in the forces can change them much.", "In our tests, two codes' Grüneisen parameters differed by up to 0.15 for lines above 170 cm⁻¹, and mostly by up to 0.4 for those from 90 to 150, and none under 90 was compared. For a line near 90 cm⁻¹ that pressure softens fast, they were −5.9 and −4.4.", "Polar modes are taken at their transverse frequencies.", "A negative frequency is an imaginary one.", "The vibrations are calculated without spin–orbit coupling, which can shift them with such heavy atoms.", "The remaining notes are on the crystal's structure and ground state.", "The gap in r²SCAN is typically 20 to 30% too narrow, by our tests.", "With spin–orbit coupling a gap in r²SCAN is usually too narrow, so it needn't be nearer the real one than the gap without."], "caution": "Some of these results are doubtful; see the notes after them.", "structure": {"cell": {"a": 7.985}, "sites": [["Pb", "8c", 0.25, 0.25, 0.25], ["Mg", "4a", 0, 0, 0], ["Te", "4b", 0.5, 0.5, 0.5], ["O", "24e", 0.2595, 0, 0]], "relaxed_in": "r²SCAN", "starting_structure": "a measured one from the Crystallography Open Database"}, "values": {"highest_mode_slope_cm-1_per_GPa": null, "highest_mode_gruneisen_parameter": null, "least_gruneisen_parameter_of_modes_from_50_cm-1": null, "modes": [{"frequency_cm-1": -105, "symmetry": "T1g", "allowed_in": "neither Raman nor infrared", "gruneisen_parameter": null, "slope_cm-1_per_GPa": null, "kinetic_energy_and_motion": "O 100%"}, {"frequency_cm-1": -58, "symmetry": "T1u", "allowed_in": "infrared", "gruneisen_parameter": null, "slope_cm-1_per_GPa": null, "kinetic_energy_and_motion": "O 42%, Pb 35%, Te 22%"}, {"frequency_cm-1": 40, "symmetry": "T2g", "allowed_in": "Raman", "gruneisen_parameter": null, "slope_cm-1_per_GPa": null, "kinetic_energy_and_motion": "Pb 98%"}, {"frequency_cm-1": 250, "symmetry": "T2u", "allowed_in": "neither Raman nor infrared", "gruneisen_parameter": null, "slope_cm-1_per_GPa": null, "kinetic_energy_and_motion": "O 100%"}, {"frequency_cm-1": 280, "symmetry": "T1u", "allowed_in": "infrared", "gruneisen_parameter": null, "slope_cm-1_per_GPa": null, "kinetic_energy_and_motion": "Mg 52%, O 34%"}, {"frequency_cm-1": 352, "symmetry": "T2g", "allowed_in": "Raman", "gruneisen_parameter": null, "slope_cm-1_per_GPa": null, "kinetic_energy_and_motion": "O 98%"}, {"frequency_cm-1": 362, "symmetry": "T1u", "allowed_in": "infrared", "gruneisen_parameter": null, "slope_cm-1_per_GPa": null, "kinetic_energy_and_motion": "Mg 43%, Te 38%, O 20%"}, {"frequency_cm-1": 589, "symmetry": "Eg", "allowed_in": "Raman", "gruneisen_parameter": null, "slope_cm-1_per_GPa": null, "kinetic_energy_and_motion": "O 100%; stretches Te–O"}, {"frequency_cm-1": 677, "symmetry": "T1u", "allowed_in": "infrared", "gruneisen_parameter": null, "slope_cm-1_per_GPa": null, "kinetic_energy_and_motion": "O 90%; stretches Te–O"}, {"frequency_cm-1": 769, "symmetry": "A1g", "allowed_in": "Raman", "gruneisen_parameter": null, "slope_cm-1_per_GPa": null, "kinetic_energy_and_motion": "O 100%; stretches Te–O"}], "bulk_modulus_GPa": 138}, "measured": ["The measured highest Raman-active phonon that isn't an LO mode is 761 cm⁻¹, by Raman scattering (Liegeois-Duyckaerts and Tarte, Spectrochimica Acta Part A, 1974).", "A measured frequency includes anharmonicity, which a harmonic one leaves out, and a mode that the measurement doesn't see can lie higher."], "ground_state": {"method": "r²SCAN", "program": "dft", "energy_above_hull_meV_per_atom": 6, "magnetic_order": "none"}, "notes_on_the_results": {"notes": ["An imaginary frequency means that in r²SCAN the crystal would distort along that vibration. Moving the atoms along the vibration at 105i cm⁻¹ would lower the space group to I4/m, R-3 or C2/m, or further, depending on how its components are combined.", "No shift counts as a value, since the structure is unstable as calculated.", "Its harmonic spectrum, by frozen waves, has a mode of 104i cm⁻¹ at Γ, so the crystal may distort at 0 K, and all of this is for the undistorted structure."]}, "run_times": {"this_property": ["r²SCAN relaxation in a fixed cell, 3 runs (10 atoms, 7×7×7 k-mesh): from 8 s (1 step) to 13 s (3 steps) on 4 vCPUs (AMD EPYC), summing to 33 s.", "r²SCAN DFPT Γ-point phonons with their ground state, 3 runs (10 atoms, 4×4×4 k-mesh): 43 to 45 s each on 4 vCPUs (Intel Xeon), summing to 2.2 min.", "Together these used 11 vCPU-minutes."]}}